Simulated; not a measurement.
{"formula": "CaCu2S2", "space_group": "I4_1/amd", "property": "orbital make-up of the electronic states", "method": {"name": "r²SCAN, with Löwdin's projections of the states", "program": "our DFT code", "known_error": "In our tests on 61 crystals, our DFT code and VASP agreed within 0.05 eV on a centre and 1 point on a share nine times in ten, but another choice of orbitals often changes a share by 10 to 60% of itself, and typically moves a centre by 0.1 eV, or by 0.3 for an early metal's d and 0.7 for a metal's p."}, "notes": ["Our DFT code projects the states on free atoms' orbitals, made orthogonal by Löwdin's method, and our own script averages over energy, so counts and shares are approximate.", "A shell's centre is the mean energy of the middle 80% of its filled states, over all its element's atoms, and its marks are the means around their 10% and 90% points. Its count includes its share of the bonds, so a formally empty shell has one too.", "Energies are from the valence-band top, and states are counted down to −12 eV, or −17 for S 3p. A shell may have gaps between its marks, so its centre is a mean and needn't be a level. Weight in a distant band can pull a mark far out, and the centre too.", "The shares of the highest filled and the lowest empty state are means over any states that are degenerate with them. Those within 0.3 eV can differ, since a flatter band nearby can outweigh that state.", "The empty d shell of Ca is projected on for the shares, and not for the counts.", "The d shell of Ca is wide enough to take in part of the neighbours' states, so its weight in the filled states can be too high.", "The remaining notes are on the crystal's structure and ground state.", "r²SCAN puts Cu's and Ag's filled d levels too high, so such a compound's gap is typically 0.6 to 1.1 eV too narrow, and can close."], "caution": "Some of these results are doubtful; see the notes after them.", "values": {"filled_shells": {"Cu 3d": {"electrons_per_atom": 9.7, "centre_eV": -1.61, "lower_mark_eV": -3.3, "upper_mark_eV": -0.8}, "S 3p": {"electrons_per_atom": 5.2, "centre_eV": -3.28, "lower_mark_eV": -5.0, "upper_mark_eV": -0.8}}, "shares_within_0.3_eV_of_the_valence_band_top_percent": {"Cu 3d": 59, "S 3p": 27, "Ca 3d": 2, "the rest": 11}, "shares_within_0.3_eV_of_the_conduction_band_bottom_percent": {"Ca 3d": 49, "S 3p": 2, "Cu 3d": 2, "the rest": 47}, "shares_of_the_highest_filled_state_percent": {"Cu 3d": 59, "S 3p": 32, "the rest": 8}, "shares_of_the_lowest_empty_state_percent": {"S 3p": 1, "the rest": 99}}, "structure": {"origin_choice": 2, "cell": {"a": 5.788, "c": 11.76}, "sites": [["Ca", "4a", 0, 0.75, 0.125], ["Cu", "8d", 0, 0, 0.5], ["S", "8e", 0, 0.25, 0.1151]], "relaxed_in": "r²SCAN", "starting_structure": "a calculated one from the Alexandria database"}, "ground_state": {"method": "r²SCAN", "program": "our DFT code", "energy_above_hull_meV_per_atom": 69, "magnetic_order": "none"}, "notes_on_the_results": {"notes": ["The rest of the states lies in shells that aren't named, such as most elements' outer s, or in no orbital, as between the atoms. At the conduction-band bottom it is so large that the named shells are a poor description. Most metals' empty p shells aren't projected on, so their neighbours' counts and shares take in part of that weight.", "The remaining notes are on the crystal's structure and ground state.", "Another structure of this formula, a measured one (COD 4001658) in space group P-3m1, lies 52 meV per atom below the crystal."]}, "run_times": {"this_property": ["Our DFT code, r²SCAN single point with density of states, 2 runs (10 atoms, 5×5×5 k-mesh, 11×11×11 k-mesh for the density of states): 10 to 11 s each on 16 vCPUs (AMD EPYC).", "Of these, the runs added for the analysis of the shells (methods run: r²SCAN) used 2.9 vCPU-minutes.", "Of these, the runs added for the analysis of the band edges (methods run: r²SCAN) used 2.7 vCPU-minutes.", "A calculation may also rest on runs that weren't added for it."]}}